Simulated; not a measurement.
{"formula": "C10H10N12NiO2", "space_group": "P2_1/c", "property": "refractive index and optical absorption", "method": {"name": "r²SCAN+rVV10 by independent particles, moved to HSE06's gap, without excitons, local fields, phonons or spin–orbit coupling", "program": "dft", "known_error": "We have no test on magnets, and in our tests on 54 other crystals with direct gaps over 1.2 eV, it missed the refractive index measured below the gap by 3% on average."}, "notes": ["In a magnet one shift for all transitions is crude, and those within an ion's own shell, which colour many such crystals, are missing.", "The onsets share the error of HSE06's gap. In our tests on 44 magnetic insulators of 3d metals, HSE06 missed the measured gap, mostly an edge of absorption, by 0.7 eV on average, and was usually too wide.", "The remaining notes are on the crystal's structure and ground state.", "Without a U, the gap in r²SCAN+rVV10 of a compound with moments on an open d shell can be several times too narrow.", "r²SCAN+rVV10 can choose the wrong magnetic order, or give one to a crystal that really has none."], "caution": "The crystal's structure or ground state is in some doubt; see the notes after the results.", "values": {"refractive_index_at_long_wavelengths": 1.8, "electronic_permittivity": 3.25, "refractive_index_at_589_nm": 1.85, "refractive_index_at_589_nm_by_polarisation": {"at 49° from c": 1.54, "along b": 1.91, "at 31° from a": 2.06}, "birefringence_at_long_wavelengths": 0.471, "birefringence_at_589_nm": 0.521, "abbe_number": 25, "onset_of_direct_absorption_at_1_per_μm_eV": 4.24, "onset_above_band_gap_eV": 0.48, "onset_of_direct_absorption_at_10_per_μm_eV": 4.88, "direct_absorption_at_589_nm_per_μm": 0, "efficiency_of_an_ideal_solar_cell_0.5_μm_thick_by_direct_absorption_percent": 0.1}, "structure": {"cell": {"a": 6.112, "b": 11.122, "c": 10.392, "beta": 108.89}, "sites": [["Ni", "2a", 0, 0, 0], ["C", "4e", 0.0423, 0.2475, 0.5691], ["C", "4e", 0.1122, 0.1277, 0.5833], ["C", "4e", 0.1233, 0.7023, 0.3733], ["C", "4e", 0.2783, 0.2168, 0.9421], ["C", "4e", 0.3464, 0.1629, 0.4566], ["O", "4e", 0.2469, 0.5248, 0.6869], ["N", "4e", 0.1272, 0.1744, -0.0013], ["N", "4e", 0.1913, 0.5881, 0.3971], ["N", "4e", 0.2237, 0.7453, 0.7916], ["N", "4e", 0.2642, 0.0854, 0.5278], ["N", "4e", 0.337, 0.5701, 0.3272], ["N", "4e", 0.356, 0.6699, 0.2641], ["H", "4e", 0.0413, 0.0657, 0.6401], ["H", "4e", 0.2447, 0.6054, 0.7279], ["H", "4e", 0.3467, 0.1537, 0.8852], ["H", "4e", 0.4038, 0.5093, 0.6856], ["H", "4e", 0.4689, 0.1293, 0.4098]], "relaxed_in": "r²SCAN+rVV10", "starting_structure": "a measured one from the Crystallography Open Database"}, "ground_state": {"method": "r²SCAN+rVV10", "program": "dft", "energy_above_hull_meV_per_atom": 238, "magnetic_order": "ferromagnetic", "kind_of_order_is_decided_in_this_method": false}, "notes_on_the_results": {"notes": ["Every transition is moved up by 1.51 eV, which makes the least direct gap 3.76 eV, as in HSE06. That is also its band gap, to within 0.02 eV.", "The transition across r²SCAN+rVV10's least direct gap, at Γ, is weak: its Kane energy 2|p|²/m is 0.02 eV, as a mean over polarisations. That is summed over the 2 transitions within about 0.03 eV of the lowest. The first transition at that point whose mean Kane energy is 1 eV or more lies 1.21 eV higher.", "Direct absorption that is under 1 per μm, but can still matter in a thick piece, begins at the least direct gap of 3.76 eV.", "Some polarisation reaches 1 per μm at 4.08 eV, and at 4.31 eV all of them do, a spread of 0.24 eV. The first polarisation lies at 34° from a and the last at 24° from a, 58° apart.", "Up to 11 eV, the mean ε₂, smoothed by 0.1 eV, has 6 peaks, of which the lowest in energy and the most prominent are 4.5 at 5.2 eV, 3.1 at 6.1 eV, 3.2 at 7.8 eV and 3.1 at 8.5 eV.", "The remaining notes are on the crystal's structure and ground state.", "Its volume ends 6% smaller than in the measured structure from which it began. The calculation leaves out thermal and zero-point expansion.", "The magnetic order is undecided, since the lowest states are too close to rank with confidence."]}, "run_times": {"this_property": ["HSE06 single point with band energies (70 atoms, 12 k-points, bands at 7 k-points, spin-polarised): 96 s on 32 vCPUs (Intel Xeon).", "r²SCAN+rVV10 single point with independent-particle optics (70 atoms, 60 k-points, 30-point k-mesh for the optics, 317 bands, k·p interpolation between the k-points, spin-polarised): 5.3 min on 16 vCPUs (Intel Xeon).", "r²SCAN+rVV10 single point with independent-particle optics (70 atoms, 60 k-points, 1 k-point for the optics, 100 empty bands, spin-polarised): 3.9 min on 16 vCPUs (Intel Xeon).", "Together these used 3.3 vCPU-hours."]}}